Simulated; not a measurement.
{"formula": "BiSb3Te3S3", "space_group": "Cm", "property": "electronic permittivity and Born charges", "method": {"name": "HSE06 perturbation theory, with the ions held, on the structure from r²SCAN+rVV10", "program": "dft", "known_error": "In our tests of HSE06 on 19 crystals without moments, the electronic permittivity was typically 2% from the measured one, and at worst 35% too low."}, "notes": ["The remaining notes are on the crystal's structure and ground state.", "The ground state's two gaps alone don't show whether spin–orbit coupling has inverted the bands.", "Without spin–orbit coupling, the gap in r²SCAN+rVV10 of a compound of Pb, Bi or Po can be far wider than the real one, as it is in PbTe and Bi₂Te₃.", "With spin–orbit coupling a gap in r²SCAN+rVV10 is usually too narrow, unless the bands are inverted, so it needn't be nearer the real one than the gap without."], "caution": "Some of these results are doubtful; see the notes after them.", "structure": {"cell": {"a": 20.288, "b": 4.116, "c": 7.189, "beta": 97.54}, "sites": [["Bi", "2a", 0, 0, 0], ["Sb", "2a", 0.1739, 0, 0.3884], ["Sb", "2a", 0.4909, 0, 0.5049], ["Sb", "2a", 0.6637, 0, 0.9106], ["Te", "2a", 0.4063, 0, 0.7968], ["Te", "2a", 0.757, 0, 0.5866], ["Te", "2a", 0.9064, 0, 0.3058], ["S", "2a", 0.0842, 0, 0.715], ["S", "2a", 0.2341, 0, 0.0977], ["S", "2a", 0.5848, 0, 0.1845]], "relaxed_in": "r²SCAN+rVV10", "starting_structure": "a calculated one, made by putting other elements into a structure from the Materials Project or the Crystallography Open Database and relaxing it with the learned potential PET-OMat"}, "values": {"electronic_permittivity": null, "refractive_index": null, "principal_refractive_indices": null, "birefringence": null, "reflectance_below_the_gap": null, "electronic_polarisability_Å3_per_formula_unit": null, "electronic_permittivity_tensor": null, "born_charges_e": null}, "ground_state": {"method": "r²SCAN+rVV10", "program": "dft", "energy_above_hull_meV_per_atom": 31, "magnetic_order": "none"}, "notes_on_the_results": {"notes": ["The numbers that follow are only as calculated, and are too unsure to count as results. The response to a field didn't converge with the k-points of our usual mesh, and no finer one was run.", "Electronic permittivity ε∞, with the ions held: 18.42 along b, and from 10.34 to 17.15 in the plane of a and c, with a mean of 15.30. Well below the gap and above the vibrations, the mean gives a refractive index of 3.912, and the birefringence is 1.076. Light that passes straight through the layers has indices of 4.132 and 4.292, which differ by 0.160.", "Born charges in e, as means over directions, with their range over an element's sites: Bi +5.52, Sb +4.16 to +6.22, Te −2.68 to −2.20, S −5.37 to −3.47.", "Where the gap without exact exchange is narrow or closed, as it is here, HSE06's electronic permittivity can be far off.", "Spin–orbit coupling more than halves the gap in r²SCAN+rVV10, so these values, which leave it out, may be far off.", "The structure's stability wasn't tested in HSE06. In r²SCAN+rVV10 a vibration at Γ is imaginary, at 48i cm⁻¹.", "The remaining notes are on the crystal's structure and ground state.", "The crystal's relaxation moved far from the starting structure."]}, "run_times": {"this_property": ["HSE06 single point (10 atoms, 36 k-points): 30 s on 16 vCPUs (AMD EPYC).", "HSE06 DFPT permittivity and Born charges with their ground state (10 atoms, 36 k-points): 14 min on 32 vCPUs (AMD EPYC).", "Together these used 7.7 vCPU-hours."]}}